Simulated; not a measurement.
{"formula": "YSc4Pd5", "space_group": "P4/mmm", "property": "electron–phonon coupling and superconductivity", "method": {"name": "Harmonic phonons and their coupling to the electrons by linear response in r²SCAN, without spin–orbit coupling, and then the isotropic Eliashberg equations, with an assumed μ* of 0.13, the conventional value (arXiv:cond-mat/9604124), which we take at the phonons' root mean square energy", "program": "dft", "known_error": "In our tests on 39 superconductors it gave 0.3 to 5.5 times the measured transition temperature, and typically 1.3 times, on 20 its λ was typically 1.5 times the value inferred from experiment, and a few metals that hardly superconduct, or don't, got transitions of up to 12 K."}, "notes": ["The mesh of phonons stands for a supercell 13 Å wide. The electrons' smearing of 0.4 eV, with which the phonons were calculated, can hide a weak charge-density wave. For the sums over the Fermi surface, the phonons and their coupling were interpolated onto a much denser mesh.", "A transition temperature of zero means that none was found down to 0.1 K."], "structure": {"cell": {"a": 3.339, "c": 16.624}, "sites": [["Y", "1a", 0, 0, 0], ["Sc", "2g", 0, 0, 0.2085], ["Sc", "2g", 0, 0, 0.4031], ["Pd", "1d", 0.5, 0.5, 0.5], ["Pd", "2h", 0.5, 0.5, 0.1177], ["Pd", "2h", 0.5, 0.5, 0.3085]], "relaxed_in": "r²SCAN", "starting_structure": "a calculated one from the Alexandria database"}, "values": {"electron_phonon_coupling_lambda": 0.3, "lambda_by_the_element_that_moves": {"Y": 0.03, "Sc": 0.09, "Pd": 0.18}, "three_lowest_branches_share_of_lambda_percent": 22, "most_strongly_coupled_share_of_the_zone_that_gives_half_of_lambda_percent": 38, "superconducting_temperature_K": 0.0, "superconducting_temperature_at_other_mu_star_K": {"0.10": 0, "0.16": 0}, "superconducting_temperature_anisotropic_K": 0.0, "sommerfeld_coefficient_with_phonon_enhancement_mJ_per_K2_per_mol_of_formula_units": 16, "states_of_both_spins_at_fermi_level_per_eV_per_atom": 0.53, "plasma_energy_eV": 5.3, "root_mean_square_fermi_speed_1e6_m_per_s": 0.62, "coupling_weighted_logarithmic_mean_phonon_energy_meV": 11, "coupling_weighted_root_mean_square_phonon_energy_meV": 15, "lambda_times_mean_square_phonon_energy_meV2": 68, "phonon_energy_below_which_half_of_lambda_lies_meV": 9.7, "highest_phonon_energy_meV": 34}, "ground_state": {"method": "r²SCAN", "program": "dft", "energy_above_hull_meV_per_atom": 9, "magnetic_order": "none"}, "notes_on_the_results": {"notes": ["With an eighth of the points on the mesh for the Fermi surface, λ comes out 2% lower. The full mesh's density of states is within 3% of the converged one. The phonons' own mesh wasn't refined. At q = (0, 0, 0.5), q = (0.5, 0, 0.5) and q = (0.5, 0.5, 0.5) in the reciprocal axes of the cell that is given, where a distortion would double the primitive cell, the phonons are merely interpolated, so an instability there could be missed."]}, "run_times": {"this_property": ["r²SCAN single point, 2 runs (10 atoms): 4 s (50 k-points) and 11 s (484 k-points) on 4 vCPUs (AMD EPYC).", "r²SCAN relaxation (10 atoms, 256 k-points, 4 steps): 5 s on 16 vCPUs (AMD EPYC).", "r²SCAN DFPT electron–phonon coupling with its ground state, Boltzmann resistivity and Eliashberg equations (10 atoms, 128 k-points, 16-point q-mesh, 3,456-point fine k- and q-mesh): 12 min on 60 vCPUs (Intel Xeon).", "Together these used 12 vCPU-hours."]}}